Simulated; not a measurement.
{"formula": "YHfRu2", "space_group": "P4/mmm", "property": "surface energy and work function", "of": {"face": "(1 0 0)", "termination": "half a plane of YHf, with 2 Ru at 1.64 Å beneath it as cut"}, "method": {"name": "r²SCAN on a slab", "program": "dft", "known_error": "In our r²SCAN tests, work functions were 0.2 eV too low on average and up to 0.7 (37 faces of 16 crystals), and five elements' mean surface energies within 21% of measurement; compounds' are untested."}, "notes": ["The surface stress is rough: in our test on one face of a metal, it went from 0.8 to 1.9 N/m with the mesh and the thickness.", "The cut leaves half of one plane on each side, and a face that ends in a whole plane can have very different values.", "The cut breaks 18.2 Hf–Ru (2.79 Å), 18.2 Y–Ru (2.95 Å), 9.1 Ru–Ru (3.29 Å), 4.5 Hf–Hf (3.29 Å), 4.5 Y–Hf (3.35 Å) and 4.5 Y–Y (3.29 Å) bonds per nm², for the two new faces together.", "The slab is bare and stoichiometric. A learned potential (PET-OMat) chose its cut and starting positions, from which r²SCAN relaxed it. A reconstruction may have been missed, and no other thickness was tried.", "The values leave out spin–orbit coupling."], "caution": "The crystal's structure or ground state is in some doubt; see the notes after the results.", "structure": {"cell": {"a": 3.288, "c": 6.701}, "sites": [["Y", "1a", 0, 0, 0], ["Hf", "1b", 0, 0, 0.5], ["Ru", "2h", 0.5, 0.5, 0.2706]], "relaxed_in": "r²SCAN", "starting_structure": "a calculated one from the Alexandria database", "slab": {"atoms": 40, "thickness_A": 16.4, "surface_cell": {"a": 3.29, "b": 13.4, "gamma": 90.0}}}, "values": {"surface_energy_J_per_m2": 2.55, "work_function_eV": 3.14, "tensile_surface_stress_averaged_over_directions_N_per_m": 0.8, "outer_atoms_move_out_from_slab_middle_A": {"Y": -0.07, "Hf": -0.28}}, "ground_state": {"method": "r²SCAN", "program": "dft", "energy_above_hull_meV_per_atom": 6, "magnetic_order": "none"}, "notes_on_the_results": {"notes": ["Another cut of this face gives 2.52 J/m², as the mean of its two sides.", "Another cut of this face gives 2.23 J/m².", "The remaining notes are on the crystal's structure and ground state.", "Learned potentials relaxed some other structures of this formula and put them higher, and DFT didn't calculate them, so one may still be lower."]}, "run_times": {"this_property": ["The learned potential PET-OMat, first guess at the structure, which DFT may not use (4 atoms): 11 s on 4 vCPUs (AMD EPYC).", "The learned potential PET-OMat, screening and relaxations of candidate slabs, 3 runs (at most 112 atoms): from 16 s (1 face) to 2.2 min (14 faces) on 16 vCPUs (AMD EPYC), summing to 3.2 min.", "r²SCAN relaxation in a fixed cell, 5 runs (cell with vacuum): from 14 s (16 atoms, 64 k-points, 4 steps) to 91 s (40 atoms, 33 k-points, 7 steps) on 16 vCPUs, summing to 3.9 min.", "r²SCAN relaxation in a fixed cell (8 atoms, 121 k-points, cell with vacuum, 4 steps): 55 s on 4 vCPUs (Intel Xeon).", "r²SCAN single point, 4 runs (cell with vacuum): from 31 s (20 atoms, 153 k-points) to 93 s (40 atoms, 85 k-points) on 16 vCPUs (AMD EPYC), summing to 3.1 min.", "r²SCAN single point, 7 runs: from 42 s (4 atoms, 2,890 k-points) to 2.3 min (8 atoms, 1,700 k-points) on 4 vCPUs (Intel Xeon), summing to 10 min.", "Together these used 3.5 vCPU-hours.", "These runs were for 6 cuts of its faces together."]}}